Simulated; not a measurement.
{"formula": "Sc5NS4", "space_group": "I4/mmm", "property": "optical response and colour of a metal", "method": {"name": "r²SCAN", "program": "dft", "known_error": "In our tests on 21 metals, its reflectance near 633 nm missed the measured one by 4 percentage points in the median, but by 19 to 28 in copper, TiN and AuAl₂, and in an earlier test by 38 in VN."}, "notes": ["The spectrum is that of independent particles, without local fields or spin–orbit coupling. The free electrons' damping isn't calculated, but taken as 0.1 eV. The transitions between bands are smeared by 0.1 eV, and their lifetimes, which would smooth peaks and dips, are left out.", "A reflectance is a flat surface's at normal incidence, and the colour is that of its mirror reflection in daylight. They and ε are means over polarisations. The film is free-standing and has that mean ε, and the sunlight is AM1.5G. The sphere is far smaller than the wavelength, and a value for a range is a mean over photon energy. The dip is the lowest clear local minimum from 390 to 750 nm, and its place is only rough.", "The lowest plasmon is taken as the first energy at which ε₁ rises through zero with an ε₂ under 2, or under 5 if that zero is sharp. The strongest peak of energy loss can lie far higher."], "values": {"unscreened_plasma_energy_of_free_electrons_eV": 4.74, "least_unscreened_plasma_energy_over_polarisations_eV": 2.81, "polarisation_of_plasmon_and_onset": "across c", "lowest_plasmon_eV": 2.51, "interband_onset_eV": null, "width_of_clear_window_above_plasmon_eV": 0.83, "reflectance_percent": {"450 nm": 9, "550 nm": 51, "633 nm": 66, "650 nm": 68}, "permittivity_at_633_nm": {"ε1": -3.3, "ε2": 5.5}, "dip_in_reflectance": {"wavelength_nm": 440, "reflectance_percent": 9}, "interband_ε2": {"0.5 eV": 31, "0.75 eV": 11, "1 eV": 3.7, "1.25 eV": 5.7, "1.5 eV": 6.4, "2 eV": 4.9, "3 eV": 1.5, "5 eV": 6.2}, "plasmonic_quality_−ε1/ε2_at_633_nm": 0.61, "colour_CIELAB": {"L*": 75, "a*": 4, "b*": 60, "C*": 60}, "sunlight_absorbed_by_an_opaque_piece_percent": 41, "daylight_through_a_10_nm_film_percent": 70, "width_of_hyperbolic_range_eV": 0.26, "absorption_of_a_small_sphere_in_water_um2_per_um3": {"400 to 700 nm": 39, "700 to 1350 nm": 5.4}, "mean_interband_ε2_from_800_to_2500_nm": 9.0}, "structure": {"cell": {"a": 3.588, "c": 25.798}, "sites": [["Sc", "2a", 0, 0, 0], ["Sc", "4e", 0, 0, 0.2036], ["Sc", "4e", 0, 0, 0.4182], ["N", "2b", 0, 0, 0.5], ["S", "4e", 0, 0, 0.0986], ["S", "4e", 0, 0, 0.3047]], "relaxed_in": "r²SCAN", "starting_structure": "a calculated one from the Alexandria database"}, "ground_state": {"method": "r²SCAN", "program": "dft", "energy_above_hull_meV_per_atom": 93, "magnetic_order": "none"}, "notes_on_the_results": {"notes": ["The free electrons' plasma energy is 4.74 eV (5.5 across c and 2.8 along c). The plasmon is given for light polarised across c, where the crystal conducts best. With the transitions between bands, the lowest plasmon lies at 2.51 eV, where that polarisation's ε₁ rises through zero and ε₂, with the free electrons' part, is 1.2. By axis, the lowest plasmons are: 2.51 eV across c and 0.91 eV along c.", "Up to 8 eV, the mean ε₂ of the transitions between bands has local peaks of 6.4 at 1.5 eV and 8.2 at 6.7 eV. For light polarised across c, the ε₂ of the transitions between bands is already over 1 at 0.3 eV, the lowest energy that is looked at, so no onset is given. But it falls under 1 higher up. Counting only energies below 5 eV, it stays there longest from 2.42 eV, and that stretch ends at 3.34 eV. It stays under 1 from the plasmon up to 3.34 eV, which is a clear window of 0.83 eV.", "At 633 nm, by axis, ε is −4.2 + 1.7i across c and −1.7 + 13i along c. Depending on the polarisation, it reflects 74% across c and 49% along c, a contrast of 25 points.", "Between 0.5 and 5 eV, a small sphere of it in water absorbs with its most prominent peak at 2.05 eV, where its cross-section for each volume is 89 μm² per μm³ and ε is −3.3 + 1.8i for the polarisation that absorbs most. The sphere's plasmon needs ε₁ near −3.5 and a small ε₂.", "From 0.97 eV to 1.23 eV the crystal is hyperbolic: ε₁ is negative for one polarisation and positive for another, and in both larger in size than ε₂. The loss matters least at 1.08 eV, where ε is −30 + 5.7i across c and 9.7 + 4.6i along c. Its lower end is set by the positive ε₁, and just beyond it ε is 2.9 + 3.0i along c. Its upper end is set by the positive ε₁, and just beyond it ε is 13 + 13i along c."]}, "run_times": {"this_property": ["r²SCAN single point with independent-particle optics (10 atoms, 400 k-points, 100-point k-mesh for the optics, 119 bands, k·p interpolation between the k-points): 42 s on 4 vCPUs (AMD EPYC)."]}}